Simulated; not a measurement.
{"formula": "LaY4P5", "space_group": "Immm", "property": "orbital make-up of the electronic states", "method": {"name": "r²SCAN, with Löwdin's projections of the states", "program": "our DFT code", "known_error": "In our tests on 61 crystals, our DFT code and VASP agreed within 0.05 eV on a centre and 1 point on a share nine times in ten, but another choice of orbitals often changes a share by 10 to 60% of itself, and typically moves a centre by 0.1 eV, or by 0.3 for an early metal's d and 0.7 for a metal's p."}, "notes": ["Our DFT code projects the states on free atoms' orbitals, made orthogonal by Löwdin's method, and our own script averages over energy, so counts and shares are approximate.", "A shell's centre is the mean energy of the middle 80% of its filled states, over all its element's atoms, and its marks are the means around their 10% and 90% points. Its count includes its share of the bonds, so a formally empty shell has one too.", "Energies are from the Fermi level, and states are counted down to −12 eV, or −17 for La 5d, Y 4d and P 3p. A shell may have gaps between its marks, so its centre is a mean and needn't be a level. Weight in a distant band can pull a mark far out, and the centre too.", "Densities of states are of both spins, and are converged to about 5%, except beside narrow peaks and in dips. Those at the Fermi level are averaged over about 0.1 eV, so beside a steep edge they take in its tail.", "The rest of the states lies in shells that aren't named, such as most elements' outer s, or in no orbital, as between the atoms. Most metals' empty p shells aren't projected on, so their neighbours' counts and shares take in part of that weight.", "The d shells of La and Y are wide enough to take in part of the neighbours' states, so their weight in the filled states and at the Fermi level can be too high.", "The f shell of La is empty in the free atom, so its count is mixed in from other states, and its weight in the filled states and at the Fermi level depends much on the projection."], "structure": {"cell": {"a": 4.07, "b": 5.774, "c": 20.389}, "sites": [["La", "2a", 0, 0, 0], ["Y", "4i", 0, 0, 0.2024], ["Y", "4i", 0, 0, 0.3982], ["P", "2d", 0.5, 0, 0.5], ["P", "4j", 0.5, 0, 0.1055], ["P", "4j", 0.5, 0, 0.3004]], "relaxed_in": "r²SCAN", "starting_structure": "a calculated one from the Alexandria database"}, "values": {"filled_shells": {"La 5d": {"electrons_per_atom": 2.0, "centre_eV": null, "lower_mark_eV": null, "upper_mark_eV": -1.2}, "La 4f": {"electrons_per_atom": 0.2, "centre_eV": -1.46, "lower_mark_eV": -4.8, "upper_mark_eV": -0.5}, "Y 4d": {"electrons_per_atom": 1.9, "centre_eV": null, "lower_mark_eV": null, "upper_mark_eV": -1.2}, "P 3p": {"electrons_per_atom": 4.0, "centre_eV": -2.03, "lower_mark_eV": -3.3, "upper_mark_eV": -1.0}}, "states_at_the_fermi_level_per_eV_per_atom": 0.065, "mean_states_per_eV_per_atom_in_ranges_from_the_fermi_level": {"−1.5 to 0 eV": 0.49, "−0.3 to 0 eV": 0.068, "0 to 0.3 eV": 0.059, "0 to 1.5 eV": 0.16}, "shares_at_the_fermi_level_percent": {"P 3p": 50, "Y 4d": 34, "La 5d": 11, "La 4f": 3, "the rest": 3}, "states_at_the_fermi_level_per_eV_per_atom_of_its_element": {"La 5d": 0.069, "La 4f": 0.018, "Y 4d": 0.055, "P 3p": 0.065}}, "ground_state": {"method": "r²SCAN", "program": "our DFT code", "energy_above_hull_meV_per_atom": 21, "magnetic_order": "none"}, "notes_on_the_results": {"notes": ["Part of La 5d lies far down, among the s bands, which pull its lower mark down to −9.3 eV, and can pull its centre too, which comes out at −2.85 eV, so neither is given as a value.", "Part of Y 4d lies far down, among the s bands, which pull its lower mark down to −8.8 eV, and can pull its centre too, which comes out at −2.70 eV, so neither is given as a value.", "Within 1.5 eV of the Fermi level the density of states, per eV and atom and averaged over about 0.1 eV, is highest (1.35) at the lower end of that range. Within 1.5 eV of the Fermi level it is lowest (0.056) at +0.10 eV."]}, "run_times": {"this_property": ["Our DFT code, r²SCAN single point with density of states (10 atoms, 9×9×9 k-mesh, 17×17×17 k-mesh for the density of states): 64 s on 16 vCPUs (AMD EPYC)."]}}